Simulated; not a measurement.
{"series": "Hf(CH3)(Cp)* → Hf(CH3)* + (Cp)* (Cp is cyclopentadienyl, C5H5), on the clean faces of conductors", "what_changes": "the face", "about": "These values are gathered from the members' own records, and the series may have further members that aren't given here. A pair of members is compared in the methods that have both. The methods disagree on it if two put it in opposite orders, each by more than any stated margin, and it's otherwise too close to tell if one is within that margin. Signs are counted likewise. A percentage is null where the mean size is within the margin. Agreement between methods doesn't show that they're right.", "quantities": [{"quantity": "the reaction's energy, in eV", "methods_and_checks": ["Plane-wave PAW DFT. rev-vdW-DF2 made the structures and vibrations, from starts that learned potentials proposed, and r²SCAN+rVV10, optB88-vdW and RPBE are single points on those structures. optB88-vdW is close kin to rev-vdW-DF2, so their agreement shows little, and RPBE has no dispersion, so it binds large fragments too weakly. A star marks what is adsorbed. Each fragment is alone in its cell on a clean face, where a film that grows is crowded and rough. Energies are electronic, with no zero-point energy unless they say so. Against 9 binding energies of H, O and small molecules on Ru, Rh and Ir, derived from measurements, the mean absolute error was 0.33 eV (29% of the mean size) in rev-vdW-DF2, 0.49 (43%) in r²SCAN+rVV10, 0.33 (29%) in optB88-vdW and 0.29 (25%) in RPBE. In rev-vdW-DF2, all of them were too strong. RPBE's error is mostly that of NH₃ and two alkanes, which it binds too weakly or not at all. In rev-vdW-DF2, 7 differences between them of over 0.2 eV (0.61 on average) were 25% off, and 100% had the right sign. So rev-vdW-DF2 missed our pass mark (0.2 eV and 25%, with differences under 50% off and 85% right in sign). Trends between faces are barely tested. No measured case had a halogen, a precursor or a large ligand, or was on Mo or a compound. In all 26 whole reactions that were checked against tabulated enthalpies (of metal halides, carbonyls and RuO₄), all four methods put the way from the gaseous precursor to the film too far uphill, by a mean 1.6 to 1.9 eV a molecule (47% to 57% of the mean size). Their spread doesn't show this error, and how it's shared among the steps is unknown."], "members": [{"member": "HfN(100)", "rev-vdW-DF2": 1.24, "r²SCAN+rVV10": 1.18, "optB88-vdW": 1.14, "RPBE": 1.43}, {"member": "HfSi(210)", "rev-vdW-DF2": 1.43, "r²SCAN+rVV10": 1.73, "optB88-vdW": 1.41, "RPBE": 1.55}], "agreement": {"margin": 0.05, "all methods but RPBE": {"on_each_member's_sign": {"agree": 2, "disagree": 0}, "on_each_pair's_order": {"agree": 1, "disagree": 0}}, "all methods": {"on_each_member's_sign": {"agree": 2, "disagree": 0}, "on_each_pair's_order": {"agree": 1, "disagree": 0}}, "r²SCAN+rVV10 against rev-vdW-DF2": {"on_each_member's_sign": {"agree": 2, "disagree": 0}, "on_each_pair's_order": {"agree": 1, "disagree": 0}, "mean_difference": 0.12, "mean_absolute_difference_as_percent_of_the_mean_size": 13.5, "mean_absolute_difference_in_changes_between_members_as_percent_of_their_mean_size": 189.5}, "optB88-vdW against rev-vdW-DF2": {"on_each_member's_sign": {"agree": 2, "disagree": 0}, "on_each_pair's_order": {"agree": 1, "disagree": 0}, "mean_difference": -0.06, "mean_absolute_difference_as_percent_of_the_mean_size": 4.5, "mean_absolute_difference_in_changes_between_members_as_percent_of_their_mean_size": 42.1}, "RPBE against rev-vdW-DF2": {"on_each_member's_sign": {"agree": 2, "disagree": 0}, "on_each_pair's_order": {"agree": 1, "disagree": 0}, "mean_difference": 0.155, "mean_absolute_difference_as_percent_of_the_mean_size": 11.6, "mean_absolute_difference_in_changes_between_members_as_percent_of_their_mean_size": 36.8}}}, {"quantity": "the barrier, as the rise from the reactants to the highest of them, the top and the products, in eV", "methods_and_checks": ["Plane-wave PAW DFT. rev-vdW-DF2 made the structures and vibrations, from starts that learned potentials proposed, and r²SCAN+rVV10, optB88-vdW and RPBE are single points on those structures. optB88-vdW is close kin to rev-vdW-DF2, so their agreement shows little, and RPBE has no dispersion, so it binds large fragments too weakly. A star marks what is adsorbed. Each fragment is alone in its cell on a clean face, where a film that grows is crowded and rough. Energies are electronic, with no zero-point energy unless they say so. Against 15 barriers of small molecules on Ru, Rh, Ir and NiAl, derived from measurements (three are those of functionals that match molecular beams, one of them RPBE), the mean absolute error was 0.41 eV (46% of the mean size) in rev-vdW-DF2, 0.50 (55%) in r²SCAN+rVV10, 0.35 (39%) in optB88-vdW and 0.16 (18%) in RPBE. On average rev-vdW-DF2 put the 7 from the gas 0.56 eV (77%) too low, the 5 splittings on the surface 0.29 eV (31%) too low and the 3 recombinations 0.28 eV (22%) too high. In rev-vdW-DF2, 29 differences between them of over 0.2 eV (0.87 on average) were 58% off, and 86% had the right sign. So rev-vdW-DF2 missed our pass mark (0.2 eV and 25%, with differences under 50% off and 85% right in sign). RPBE met it. Trends between faces are barely tested. No measured case had a halogen, a precursor or a large ligand, or was on Mo or a silicide. In all 26 whole reactions that were checked against tabulated enthalpies (of metal halides, carbonyls and RuO₄), all four methods put the way from the gaseous precursor to the film too far uphill, by a mean 1.6 to 1.9 eV a molecule (47% to 57% of the mean size). Their spread doesn't show this error, and how it's shared among the steps is unknown."], "members": [{"member": "HfN(100)", "rev-vdW-DF2": 1.56, "r²SCAN+rVV10": 1.59, "optB88-vdW": 1.47, "RPBE": 1.9}, {"member": "HfSi(210)", "note": "On a rigid slab the saddle has no imaginary mode, so its lowest one is left out of the rates. ", "rev-vdW-DF2": 2.23, "r²SCAN+rVV10": 2.58, "optB88-vdW": 2.18, "RPBE": 2.43}], "agreement": {"margin": 0.05, "all methods but RPBE": {"on_each_member's_sign": {"agree": 2, "disagree": 0}, "on_each_pair's_order": {"agree": 1, "disagree": 0}}, "all methods": {"on_each_member's_sign": {"agree": 2, "disagree": 0}, "on_each_pair's_order": {"agree": 1, "disagree": 0}}, "r²SCAN+rVV10 against rev-vdW-DF2": {"on_each_member's_sign": {"agree": 2, "disagree": 0}, "on_each_pair's_order": {"agree": 1, "disagree": 0}, "mean_difference": 0.19, "mean_absolute_difference_as_percent_of_the_mean_size": 10.0, "mean_absolute_difference_in_changes_between_members_as_percent_of_their_mean_size": 47.8}, "optB88-vdW against rev-vdW-DF2": {"on_each_member's_sign": {"agree": 2, "disagree": 0}, "on_each_pair's_order": {"agree": 1, "disagree": 0}, "mean_difference": -0.07, "mean_absolute_difference_as_percent_of_the_mean_size": 3.7, "mean_absolute_difference_in_changes_between_members_as_percent_of_their_mean_size": 6.0}, "RPBE against rev-vdW-DF2": {"on_each_member's_sign": {"agree": 2, "disagree": 0}, "on_each_pair's_order": {"agree": 1, "disagree": 0}, "mean_difference": 0.27, "mean_absolute_difference_as_percent_of_the_mean_size": 14.2, "mean_absolute_difference_in_changes_between_members_as_percent_of_their_mean_size": 20.9}}}]}